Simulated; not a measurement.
{"formula": "MnRhPd6", "space_group": "C2/m", "property": "relaxed structure and formation energy", "method": {"name": "r²SCAN", "program": "dft", "known_error": "On magnetic metals in our tests, it missed measured formation enthalpies by 0.08 eV per atom and volumes by 2% on average. Its competing phases and elements may have used any of our builds. Put on one zero, their energies agreed within 0.13 meV per atom in nine of ten, but about one magnetic run in fifty ended in another state."}, "notes": ["A learned potential took the relaxation's first steps, and DFT finished it. No distortion of lower symmetry was looked for, except any that an order of spins or orbitals brings, so the crystal may be unstable against one.", "The hull is built from a list of measured and predicted phases of these elements, in the same method. Most of those were relaxed by a learned potential and then loosely by DFT, which in a few left the potential's cell as it was.", "In our tests the cohesive energies of 22 transition metals missed by 0.4 eV per atom on average, and a compound carries its elements' errors in proportion.", "The states at the Fermi level are averaged over about 0.1 eV.", "A label such as Pd1 counts that element's sites, in the structure's order.", "Our list of phases has no other structure of this formula, so none was compared.", "The calculation leaves out spin–orbit coupling, which is strong on Rh, and can change or remove the moments, and with them the order and any gap.", "r²SCAN can give a metal moments that are too large, or that the real one lacks, and can choose the wrong order."], "caution": "Some of these results are doubtful; see the notes after them.", "values": {"formation_energy_eV_per_atom": -0.139, "energy_above_hull_meV_per_atom": 58, "cohesive_energy_eV_per_atom": 4.3, "band_gap_eV": 0.0, "states_at_fermi_level_per_eV_per_atom": 0.97, "unenhanced_sommerfeld_coefficient_mJ_per_K2_per_mol_of_atoms": 2.28, "density_g_per_cm3": 11.16, "volume_Å3_per_atom": 14.81, "magnetic_order": "ferrimagnetic", "kind_of_order_is_decided_in_this_method": true, "net_moment_μB_per_formula_unit": 2.54, "dimensions_of_bonding": 3, "is_polar": false, "nearest_neighbours_Å": {"Mn–Pd": 2.74, "Pd–Pd": 2.75, "Rh–Pd": 2.75}, "neighbours": {"Mn": "12 Pd at 2.74 to 2.77 Å [cuboctahedron]", "Rh": "12 Pd (6 at 2.75, 2 at 2.76 and 4 at 2.77 Å) [cuboctahedron]", "Pd1": "1 Mn at 2.74 Å, 3 Rh (1 at 2.75 and 2 at 2.77 Å) and 8 Pd (5 at 2.75, 2 at 2.76 and 1 at 2.77 Å) [cuboctahedron]", "Pd2": "8 Pd (3 at 2.75, 4 at 2.76 and 1 at 2.77 Å), 3 Mn (2 at 2.75 and 1 at 2.76 Å) and 1 Rh at 2.76 Å [cuboctahedron]", "Pd3": "2 Rh at 2.75 Å, 8 Pd (6 at 2.75 and 2 at 2.77 Å) and 2 Mn at 2.77 Å [cuboctahedron]"}, "shortest_distances_of_other_pairs_Å": {"Mn–Rh": 3.9, "Mn–Mn": 3.9, "Rh–Rh": 3.9}, "lowest_mixture_of_other_formulas": [{"formula": "MnPd7", "space_group": "Fm-3m", "share_of_atoms": 0.5, "formation_energy_eV_per_atom": -0.198, "structure_is_from": "OQMD"}, {"formula": "MnPd5", "space_group": "Cmmm", "share_of_atoms": 0.375, "formation_energy_eV_per_atom": -0.261, "structure_is_by_analogy": true}, {"formula": "Rh", "share_of_atoms": 0.125}], "energy_above_that_mixture_meV_per_atom": 58}, "structure": {"cell": {"a": 8.724, "b": 3.898, "c": 7.795, "beta": 116.63}, "sites": [["Mn", "2a", 0, 0, 0], ["Rh", "2c", 0, 0, 0.5], ["Pd", "4i", 0.2479, 0, 0.3742], ["Pd", "4i", 0.2506, 0, 0.8754], ["Pd", "4i", 0.4983, 0, 0.2507]], "relaxed_in": "r²SCAN", "before_relaxation": {"source": "a calculated one from the Alexandria database", "space_group": "C2/m", "cell": {"a": 8.772, "b": 3.929, "c": 7.855, "beta": 116.8}, "sites": [["Mn", "2a", 0, 0, 0], ["Rh", "2c", 0, 0, 0.5], ["Pd", "4i", 0.2488, 0, 0.3736], ["Pd", "4i", 0.2503, 0, 0.8752], ["Pd", "4i", 0.4994, 0, 0.2493]]}}, "notes_on_the_results": {"notes": ["The formation energy is relative to antiferromagnetic δ-Mn (lower in r²SCAN than its usual form), fcc Rh and fcc Pd (ferromagnetic in r²SCAN, unlike the real metal; the moments lower that metal by about 10 meV per Pd atom).", "In its magnetic order, a distortion shifts atoms by up to 0.02 Å, which is averaged out in the structure that is given."]}, "run_times": {"relaxation_and_ground_state": ["The learned potential PET-OMat, first guess at the structure, which DFT may not use (8 atoms): 11 s on 4 vCPUs (AMD EPYC).", "r²SCAN single point, 6 runs (8 atoms, spin-polarised): from 14 s (100 k-points) to 34 s (288 k-points, light settings) on 4 vCPUs (AMD EPYC), summing to 2.7 min.", "r²SCAN single point, 10 runs (spin-polarised): from 8 s (8 atoms, 384 k-points, light settings) to 65 s (32 atoms, 96 k-points, light settings) on 16 vCPUs (AMD EPYC), summing to 4.4 min.", "r²SCAN relaxation, 2 runs (spin-polarised): 20 s (8 atoms, 375 k-points, 5 steps) and 33 s (16 atoms, 200 k-points, 4 steps) on 16 vCPUs (AMD EPYC).", "r²SCAN single point (32 atoms, 96 k-points, spin-polarised, light settings): 1.8 min on 16 vCPUs (AMD EPYC).", "r²SCAN single point with band energies (16 atoms, 450 k-points, bands at 264 k-points, spin-polarised): 94 s on 16 vCPUs (AMD EPYC).", "Together these used 2.5 vCPU-hours."]}}